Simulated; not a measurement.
{"formula": "C14H17BrN2", "space_group": "P2_1", "property": "electric field gradients and quadrupole couplings", "method": {"name": "r²SCAN+rVV10", "program": "dft", "known_error": "In our tests on 74 crystals, 83 quadrupole couplings of various elements lay typically 10% from the measured ones, and within 25% four times in five, though small ones can be far off."}, "notes": ["The gradients are for atoms at rest. Vzz is the tensor's principal value of largest size. A coupling is the size of eQVzz/h, for the isotope's tabulated quadrupole moment Q (Stone, IAEA, INDC(NDS)-0833, 2021). A site's number counts its element's sites in the structure's order.", "Our tests had no ²H, and no ¹⁴N in a molecule. Where water or a CH₃, NH₃ or NH₄ group turns, a measured coupling is an average, and can be far smaller.", "The remaining notes are on the crystal's structure and ground state.", "In a crystal of molecules, the gap in r²SCAN+rVV10 was typically 35 to 45% narrower than by G₀W₀ in our tests."], "values": {"sites": {"C1": {"Vzz_1e21_V_per_m2": 2.95, "asymmetry": 0.15}, "C2": {"Vzz_1e21_V_per_m2": 2.67, "asymmetry": 0.19}, "C3": {"Vzz_1e21_V_per_m2": 2.9, "asymmetry": 0.17}, "C4": {"Vzz_1e21_V_per_m2": 2.78, "asymmetry": 0.2}, "C5": {"Vzz_1e21_V_per_m2": 2.78, "asymmetry": 0.32}, "C6": {"Vzz_1e21_V_per_m2": 3.24, "asymmetry": 0.04}, "C7": {"Vzz_1e21_V_per_m2": 3.45, "asymmetry": 0.23}, "C8": {"Vzz_1e21_V_per_m2": 3.11, "asymmetry": 0.11}, "C9": {"Vzz_1e21_V_per_m2": 3.0, "asymmetry": 0.11}, "C10": {"Vzz_1e21_V_per_m2": 1.62, "asymmetry": 0.79}, "C11": {"Vzz_1e21_V_per_m2": 3.01, "asymmetry": 0.09}, "C12": {"Vzz_1e21_V_per_m2": 2.46, "asymmetry": 0.6}, "C13": {"Vzz_1e21_V_per_m2": 2.91, "asymmetry": 0.18}, "C14": {"Vzz_1e21_V_per_m2": 2.78, "asymmetry": 0.23}, "H1": {"Vzz_1e21_V_per_m2": 2.84, "asymmetry": 0.07, "isotope": "2H", "quadrupole_coupling_size_MHz": 0.196, "highest_NQR_line_MHz": 0.15}, "H2": {"Vzz_1e21_V_per_m2": 2.93, "asymmetry": 0.06, "isotope": "2H", "quadrupole_coupling_size_MHz": 0.202, "highest_NQR_line_MHz": 0.155}, "H3": {"Vzz_1e21_V_per_m2": 2.86, "asymmetry": 0.08, "isotope": "2H", "quadrupole_coupling_size_MHz": 0.198, "highest_NQR_line_MHz": 0.152}, "H4": {"Vzz_1e21_V_per_m2": 2.87, "asymmetry": 0.06, "isotope": "2H", "quadrupole_coupling_size_MHz": 0.199, "highest_NQR_line_MHz": 0.152}, "H5": {"Vzz_1e21_V_per_m2": 2.58, "asymmetry": 0.06, "isotope": "2H", "quadrupole_coupling_size_MHz": 0.178, "highest_NQR_line_MHz": 0.136}, "H6": {"Vzz_1e21_V_per_m2": 2.82, "asymmetry": 0.05, "isotope": "2H", "quadrupole_coupling_size_MHz": 0.195, "highest_NQR_line_MHz": 0.148}, "H7": {"Vzz_1e21_V_per_m2": 3.46, "asymmetry": 0.15, "isotope": "2H", "quadrupole_coupling_size_MHz": 0.239, "highest_NQR_line_MHz": 0.188}, "H8": {"Vzz_1e21_V_per_m2": 2.84, "asymmetry": 0.06, "isotope": "2H", "quadrupole_coupling_size_MHz": 0.196, "highest_NQR_line_MHz": 0.15}, "H9": {"Vzz_1e21_V_per_m2": 3.0, "asymmetry": 0.05, "isotope": "2H", "quadrupole_coupling_size_MHz": 0.207, "highest_NQR_line_MHz": 0.158}, "H10": {"Vzz_1e21_V_per_m2": 2.7, "asymmetry": 0.08, "isotope": "2H", "quadrupole_coupling_size_MHz": 0.187, "highest_NQR_line_MHz": 0.144}, "H11": {"Vzz_1e21_V_per_m2": 3.64, "asymmetry": 0.14, "isotope": "2H", "quadrupole_coupling_size_MHz": 0.251, "highest_NQR_line_MHz": 0.197}, "H12": {"Vzz_1e21_V_per_m2": 2.7, "asymmetry": 0.05, "isotope": "2H", "quadrupole_coupling_size_MHz": 0.187, "highest_NQR_line_MHz": 0.143}, "H13": {"Vzz_1e21_V_per_m2": 2.91, "asymmetry": 0.06, "isotope": "2H", "quadrupole_coupling_size_MHz": 0.201, "highest_NQR_line_MHz": 0.154}, "H14": {"Vzz_1e21_V_per_m2": 2.84, "asymmetry": 0.07, "isotope": "2H", "quadrupole_coupling_size_MHz": 0.197, "highest_NQR_line_MHz": 0.151}, "H15": {"Vzz_1e21_V_per_m2": 2.89, "asymmetry": 0.06, "isotope": "2H", "quadrupole_coupling_size_MHz": 0.2, "highest_NQR_line_MHz": 0.153}, "H16": {"Vzz_1e21_V_per_m2": 2.56, "asymmetry": 0.02, "isotope": "2H", "quadrupole_coupling_size_MHz": 0.177, "highest_NQR_line_MHz": 0.134}, "H17": {"Vzz_1e21_V_per_m2": 2.6, "asymmetry": 0.05, "isotope": "2H", "quadrupole_coupling_size_MHz": 0.18, "highest_NQR_line_MHz": 0.137}, "N1": {"Vzz_1e21_V_per_m2": -9.59, "asymmetry": 0.28, "isotope": "14N", "quadrupole_coupling_size_MHz": 4.74, "highest_NQR_line_MHz": 3.88}, "N2": {"Vzz_1e21_V_per_m2": 2.2, "asymmetry": 0.25, "isotope": "14N", "quadrupole_coupling_size_MHz": 1.09, "highest_NQR_line_MHz": 0.881}, "Br": {"Vzz_1e21_V_per_m2": 5.76, "asymmetry": 0.19, "Vzz_axis": "towards a neighbouring H", "isotope": "79Br", "quadrupole_coupling_size_MHz": 43.0, "highest_NQR_line_MHz": 21.6}}}, "structure": {"cell": {"a": 6.092, "b": 7.743, "c": 13.931, "beta": 96.41}, "sites": [["C", "2a", -0.0087, 0, 0.0805], ["C", "2a", 0.0686, 0.9848, 0.178], ["C", "2a", 0.1313, 0.9658, 0.0103], ["C", "2a", 0.2824, 0.5146, 0.2321], ["C", "2a", 0.2865, 0.9356, 0.2064], ["C", "2a", 0.2891, 0.904, 0.7111], ["C", "2a", 0.3108, 0.7511, 0.3551], ["C", "2a", 0.3474, 0.9136, 0.0381], ["C", "2a", 0.3704, 0.3784, 0.184], ["C", "2a", 0.378, 0.9246, 0.3119], ["C", "2a", 0.3769, 0.0416, 0.6635], ["C", "2a", 0.4079, 0.5979, 0.3083], ["C", "2a", 0.4144, 0.8233, 0.7878], ["C", "2a", 0.4234, 0.898, 0.1355], ["H", "2a", 0.0398, 0.5147, 0.7673], ["H", "2a", 0.0729, 0.9803, 0.9344], ["H", "2a", 0.1144, 0.5576, 0.2109], ["H", "2a", 0.1772, 0.541, 0.9413], ["H", "2a", 0.1305, 0.7411, 0.3469], ["H", "2a", 0.1227, 0.8606, 0.6869], ["H", "2a", 0.1563, 0.0622, 0.385], ["H", "2a", 0.2706, 0.3132, 0.1255], ["H", "2a", 0.2804, 0.8417, 0.4919], ["H", "2a", 0.2747, 0.1042, 0.6046], ["H", "2a", 0.3455, 0.1809, 0.3423], ["H", "2a", 0.3469, 0.6346, 0.4908], ["H", "2a", 0.3462, 0.7165, 0.8251], ["H", "2a", 0.4078, 0.3568, 0.8429], ["H", "2a", 0.4569, 0.8864, 0.9838], ["H", "2a", 0.4412, 0.4238, 0.6845], ["H", "2a", 0.4573, 0.2882, 0.522], ["N", "2a", 0.3184, 0.0655, 0.3735], ["N", "2a", 0.378, 0.7538, 0.4613], ["Br", "2a", 0.1163, 0.407, 0.5076]], "relaxed_in": "r²SCAN+rVV10", "starting_structure": "a measured one from the Crystallography Open Database"}, "ground_state": {"method": "r²SCAN+rVV10", "program": "dft", "energy_above_hull_meV_per_atom": 138, "magnetic_order": "none"}, "notes_on_the_results": {"notes": ["By Löwdin's projections, Br's p orbital along the axis of Vzz holds 1.84 electrons, and the two across it 1.92 each on average. These counts move charge from anions to cations, so they compare only between sites with like neighbours, and to about 0.03 electron. In our tests an imbalance of under 0.2 electron followed the gradient poorly.", "The remaining notes are on the crystal's structure and ground state.", "Its volume ends 6% smaller than in the measured structure from which it began. The calculation leaves out thermal and zero-point expansion."]}, "run_times": {"this_property": ["r²SCAN+rVV10 single point with electric field gradients (68 atoms, 60 k-points): 43 s on 16 vCPUs (Intel Xeon).", "r²SCAN+rVV10 single point (68 atoms, 60 k-points): 67 s on 16 vCPUs (Intel Xeon).", "Together these used 29 vCPU-minutes."]}}